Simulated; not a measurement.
{"formula": "BaYAgSe3", "space_group": "Cmcm", "property": "surface energy and band edges", "of": {"face": "(0 1 1)", "termination": "Ag, with Se at 0.81 Å beneath it as cut"}, "method": {"name": "r²SCAN+rVV10 on a slab, with HSE06 for the band edges that are marked so", "program": "dft", "known_error": "In our tests on ten faces, ionisation energies were on average 0.4 eV off in HSE06 and 0.8 in r²SCAN, and up to 1.1 and 1.7 too low (MgO), and seven faces' affinities 0.3 and 0.4 eV off on average, and up to 0.9 and 1.2; the surface energy is untested."}, "notes": ["The band edges are the crystal's own, and leave out the face's states in the gap.", "The cut isn't flat, but goes round some atoms.", "The cut breaks 8.0 Ba–Se (3.41 to 3.57 Å), 2.7 Ag–Se (2.61 Å) and 2.7 Y–Se (2.89 Å) bonds per nm², besides 5.3 Ag–Y (3.44 Å) contacts, for the two new faces together.", "The slab is bare and stoichiometric. A learned potential (PET-OMat) chose its cut and starting positions, from which r²SCAN+rVV10 relaxed it, with its middle held. A reconstruction may have been missed.", "The remaining notes are on the crystal's structure and ground state.", "r²SCAN+rVV10 puts Cu's and Ag's filled d levels too high, so such a compound's gap is typically 0.6 to 1.1 eV too narrow, and can close."], "values": {"surface_energy_J_per_m2": 0.62, "ionisation_energy_eV": 5.39, "electron_affinity_eV": 3.78, "ionisation_energy_hse06_eV": 5.66, "electron_affinity_hse06_eV": 3.59, "gap_at_face_eV": 1.28, "filled_surface_states_above_valence_top_eV": 0.33, "tensile_surface_stress_averaged_over_directions_N_per_m": 0.8, "outer_atoms_move_out_from_slab_middle_A": {"Ag": -0.18}}, "structure": {"cell": {"a": 4.253, "b": 14.098, "c": 10.678}, "sites": [["Ag", "4c", 0, 0.4682, 0.25], ["Ba", "4c", 0, 0.7503, 0.25], ["Y", "4a", 0, 0, 0], ["Se", "4c", 0, 0.0787, 0.25], ["Se", "8f", 0, 0.3629, 0.0494]], "relaxed_in": "r²SCAN+rVV10", "starting_structure": "a measured one from the Crystallography Open Database", "slab": {"atoms": 60, "thickness_A": 21.3, "surface_cell": {"a": 4.25, "b": 17.69, "gamma": 90.0}}}, "ground_state": {"method": "r²SCAN+rVV10", "program": "dft", "energy_above_hull_meV_per_atom": 0, "magnetic_order": "none"}, "run_times": {"this_property": ["The learned potential PET-OMat, first guess at the structure, which DFT may not use (12 atoms): 9 s on 4 vCPUs (AMD EPYC).", "The learned potential PET-OMat, screening and relaxations of candidate slabs, 3 runs (at most 128 atoms): from 42 s (1 face) to 4.0 min (14 faces) on 16 vCPUs, summing to 5.6 min.", "r²SCAN+rVV10 relaxation in a fixed cell, 5 runs (cell with vacuum): from 33 s (24 atoms, 8 k-points, 5 steps) to 3.0 min (48 atoms, 4 k-points, 5 steps) on 16 vCPUs, summing to 7.8 min.", "r²SCAN+rVV10 relaxation in a fixed cell (36 atoms, 4 k-points, cell with vacuum, 5 steps): 4 s on one H100 GPU.", "r²SCAN+rVV10 single point, 7 runs: from 10 s (12 atoms, 48 k-points) to 1.9 min (48 atoms, 6 k-points, cell with vacuum) on 4 vCPUs, summing to 5.2 min.", "r²SCAN+rVV10 single point, 5 runs (cell with vacuum): from 15 s (36 atoms, 10 k-points) to 52 s (60 atoms, 10 k-points) on 16 vCPUs (AMD EPYC), summing to 3.3 min.", "r²SCAN+rVV10 single point with band energies, 3 runs (cell with vacuum): from 1.8 min (72 atoms, 6 k-points, bands at 12 k-points) to 2.7 min (60 atoms, 10 k-points, bands at 21 k-points) on 16 vCPUs (AMD EPYC), summing to 7.2 min.", "r²SCAN+rVV10 single point with band energies, 2 runs (12 atoms, bands at 1 k-point): 12 s (24 k-points) and 16 s (48 k-points) on 4 vCPUs (AMD EPYC).", "HSE06 single point (12 atoms, 48 k-points): 20 s on 16 vCPUs (AMD EPYC).", "HSE06 single point (48 atoms, 4 k-points, cell with vacuum): 3.3 h on 32 vCPUs (Intel Xeon).", "HSE06 single point, 2 runs (3 k-points, cell with vacuum): 4.9 min (24 atoms) and 32 min (36 atoms) on 16 vCPUs (AMD EPYC).", "Together these used 121 vCPU-hours and 4 s of an H100.", "These runs were for 3 cuts of its faces together."]}}